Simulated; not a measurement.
{"formula": "Cu2Ga2SeS3", "space_group": "C2", "property": "orbital make-up of the electronic states", "method": {"name": "r²SCAN, with Löwdin's projections of the states", "program": "our DFT code", "known_error": "In our tests on 61 crystals, our DFT code and VASP agreed within 0.05 eV on a centre and 1 point on a share nine times in ten, but another choice of orbitals often changes a share by 10 to 60% of itself, and typically moves a centre by 0.1 eV, or by 0.3 for an early metal's d and 0.7 for a metal's p."}, "notes": ["Our DFT code projects the states on free atoms' orbitals, made orthogonal by Löwdin's method, and our own script averages over energy, so counts and shares are approximate.", "A shell's centre is the mean energy of the middle 80% of its filled states, over all its element's atoms, and its marks are the means around their 10% and 90% points. Its count includes its share of the bonds, so a formally empty shell has one too.", "The shares of the highest filled and the lowest empty state are means over any states that are degenerate with them. Those within 0.3 eV can differ, since a flatter band nearby can outweigh that state.", "These states are calculated without spin–orbit coupling, which would split Se 4p.", "The remaining notes are on the crystal's structure and ground state.", "r²SCAN puts Cu's and Ag's filled d levels too high, so such a compound's gap is typically 0.6 to 1.1 eV too narrow, and can close."], "caution": "Some of these results are doubtful; see the notes after them.", "structure": {"cell": {"a": 11.927, "b": 5.38, "c": 5.398, "beta": 116.68}, "sites": [["Cu", "4c", 0.1324, 0, 0.868], ["Ga", "4c", 0.1267, 0.4803, 0.3825], ["Se", "2a", 0, 0.7442, 0], ["S", "2b", 0, 0.2351, 0.5], ["S", "4c", 0.2498, 0.2353, 0.2522]], "relaxed_in": "r²SCAN", "starting_structure": "a calculated one from the Open Quantum Materials Database"}, "values": {"filled_shells": {"Cu 3d": {"electrons_per_atom": 9.8, "centre_eV": -1.84, "lower_mark_eV": -3.9, "upper_mark_eV": -0.8}, "Ga 4s": {"electrons_per_atom": 1.0, "centre_eV": -8.45, "lower_mark_eV": -14.7, "upper_mark_eV": -4.0}, "Ga 4p": {"electrons_per_atom": 1.7, "centre_eV": null, "lower_mark_eV": null, "upper_mark_eV": -2.3}, "Se 4p": {"electrons_per_atom": 4.6, "centre_eV": -3.76, "lower_mark_eV": -6.5, "upper_mark_eV": -0.9}, "S 3p": {"electrons_per_atom": 4.7, "centre_eV": -4.38, "lower_mark_eV": -6.9, "upper_mark_eV": -1.4}}, "shares_within_0.3_eV_of_the_valence_band_top_percent": {"Cu 3d": 50, "S 3p": 33, "Se 4p": 12, "Ga 4p": 1, "the rest": 3}, "shares_within_0.3_eV_of_the_conduction_band_bottom_percent": {"Ga 4s": 31, "S 3p": 13, "Se 4p": 6, "Cu 3d": 3, "Ga 4p": 1, "the rest": 47}, "shares_of_the_highest_filled_state_percent": {"Cu 3d": 48, "S 3p": 38, "Se 4p": 11, "the rest": 2}, "shares_of_the_lowest_empty_state_percent": {"Ga 4s": 33, "S 3p": 7, "Se 4p": 4, "Cu 3d": 1, "the rest": 55}}, "ground_state": {"method": "r²SCAN", "program": "our DFT code", "energy_above_hull_meV_per_atom": 5, "magnetic_order": "none"}, "notes_on_the_results": {"notes": ["Part of Ga 4p lies far down, among the s bands, which pull its lower mark down to −14.2 eV, and can pull its centre too, which comes out at −7.11 eV, so neither is given as a value.", "Energies are from the valence-band top, and states are counted down to −12 eV, or −17 for Ga 4s, Ga 4p, Se 4p and S 3p. A shell may have gaps between its marks, so its centre is a mean and needn't be a level. Weight in a distant band can pull a mark far out, and the centre too.", "The rest of the states lies in shells that aren't named, such as most elements' outer s, or in no orbital, as between the atoms. At the conduction-band bottom it is so large that the named shells are a poor description. Most metals' empty p shells aren't projected on, so their neighbours' counts and shares take in part of that weight."]}, "run_times": {"this_property": ["Our DFT code, r²SCAN single point with density of states (8 atoms, 5×5×5 k-mesh, 12×12×12 k-mesh for the density of states): 26 s on 16 vCPUs (AMD EPYC)."]}}